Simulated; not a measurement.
{"defect": "a dangling bond on Si, backed by three Si (a centre of the Pb family)", "passivant": "H", "place": "0.9 Å into the Si from interface 1, the upper (110) face of Si under SiO₂", "stack": "HfO₂/SiO₂ on Si(110)", "series": ["one dangling bond's passivants (at H106, a dangling bond on Si, backed by three Si (a centre of the Pb family)) in a stack of HfO₂/SiO₂ on Si(110), by the passivant", "H on the dangling bonds in a stack of HfO₂/SiO₂ on Si(110)"], "model": "The clean cell has 290 atoms and is 10.9 × 11.5 Å in the plane. It repeats 15 Å of Si, 5 Å of amorphous SiO₂, 10 Å of amorphous HfO₂ and 5 Å of amorphous SiO₂, with no vacuum. The cell is a periodic stack of 15 Å of Si(110), at its own r²SCAN lattice in the plane, and 10 Å of amorphous HfO₂, of about 8.9 g/cm³, with 5 Å of amorphous SiO₂ between them on each side. The channel's two faces have 20 Si–O and 4 Si–H bonds. The film has just enough oxygen to close every shell. The learned potentials NEP89 and PET-MAD melted the film and cooled it over about 160 ps, with restraints that kept the faces' chosen bonds, the layers and a small dipole, and kept it from crystallising. It was chosen from several such quenches for a clean gap and a weak field in the channel, in r²SCAN. r²SCAN made and undid 24 defects in it, to let it settle, and relaxed its atoms and its period. A real interface has many local structures, and this is only one model.", "method": "Plane-wave PAW DFT in our DFT code, with waves that fade out about a cutoff of 510 eV and end at 561, the one k-point (¼, ¼, ¼) and 0.01 eV of Gaussian smearing. The meta-GGA r²SCAN and the screened hybrid HSE06 each relaxed all the atoms, at a fixed lattice. The learned potential PET-MAD, which knows no charge, relaxed 11 starts of the bare defect and 12 with the passivant, and proposed their forms. Rough neutral single points, and then the relaxed states' orbitals, suggested which charges could be stable with the Fermi level between about -1.6 and 2.7 eV on HSE06's scale below. No charge past ±4 was tried, nor past ±2 in a cell that differs from the clean one only by an O atom or an added H. r²SCAN relaxed the likeliest forms, and any that were built by rule, with the charge +1, 0 or −1 when bare and +2, +1 or 0 with the passivant. In each charge that the passivated one held, it also relaxed any new form among the lowest two that another learned potential found from those forms and 32 or more distortions. HSE06 relaxed the lowest of them, and further starts. Each charge's lowest state was then solved again with a free spin and a search for lower electronic states. A charge counts only if it stays at the defect, and its periodic images are removed by this study's own solution of Komsa and Pasquarello's model for layered dielectrics. The single points are only of the charges that HSE06 holds. So small a cell can't show a shallow level. A layer's band edges are calculated apart, in the same functional on a k-mesh, and lined up by the potential at its inner atoms. They are the bulk material's, and lack a thin layer's confinement, though a monolayer's are those of the lone sheet. A crystal's have r²SCAN's shift from spin–orbit coupling, which nothing else has, and a glass's lie in the tails of its bands. No energy has vibrations or temperature.", "known_errors": "Against 10 measured activation energies of H₂'s reaction with dangling bonds and of the H's loss, with zero-point terms, HSE06 was 0.35 eV off on average (16% of their size). That missed our marks, but beat predicting no change between like cases. The others' mean misses were: HISS 0.36 eV (17%), r²SCAN 0.39 eV (18%). At the Si and Ge of a channel, its barriers counted from H₂ in the gas were on average 0.33 eV too low (21%), and its energies to free an H atom 0.48 eV too high (18%). Some of the measured barriers count from H₂ dissolved in the oxide, which could move that first error by 0.1 eV (6%) either way. Those are all in Si, SiGe, SiC or SiO₂, and no other material's, passivant's or step's energy was checked. r²SCAN's anharmonic X–H stretches were on average 2.6% from 12 measured ones, some of them on free surfaces. That failed our check, as it did no better between like cases than predicting no change. Against 10 measured levels of dangling bonds at Si and SiC under SiO₂, HSE06 was 0.58 eV off on average (28% of the gap). That failed our check, as it did no better between like cases than predicting no change. On Si its +1/0 levels were on average 0.31 eV too low (28%), and its 0/−1 levels 0.13 eV too high (12%). On SiC those of a C adatom over a second-layer C, which may not be the measured centre, were 2.01 eV too high (62%). Against 46 measured levels of main-group defects in bulk crystals, placed in the middle of such stacks' channels, HSE06 gave a value for 43, and was 0.13 eV off on average (7% of the gap). That missed our marks, but beat predicting no change between like cases. Against 24 measured levels of transition metals placed likewise, HSE06 was 0.18 eV off on average (13% of the gap). That passed our check. Against 9 measured levels in insulators, which are less surely assigned, HSE06 gave a value for 7, and was 0.54 eV off on average (8% of the insulator's calculated gap), mostly too low. That missed our marks, but beat predicting no change between like cases. Against 36 measured valence offsets at insulators, HSE06 was 0.73 eV off on average (36% of their size), mostly too low. That missed our marks, but beat predicting no change between like cases. HSE06's isotropic hyperfine couplings were a median of 22% from 9 measured ones. That missed our marks, but beat predicting no change between like cases. This stack's HSE06 barrier for holes from Si into amorphous SiO₂, as a mean over its interfaces, is 0.91 eV (20%) under the median of 4 laboratories' measurements. This stack's HSE06 barrier for holes from amorphous HfO₂ into amorphous SiO₂, as a mean over its interfaces, is 0.26 eV (25%) under the median of 2 laboratories' measurements. This stack's HSE06 barrier for electrons from the valence edge of Si into amorphous SiO₂, as a mean over its interfaces, is 0.33 eV (8%) under the median of 2 laboratories' measurements. A 4×4 k-mesh moved r²SCAN's formation energies of seven defects by up to 0.03 eV (about 1%) in a stack on Si that is 12 Å wide, and a Si vacancy's by 0.18 eV (about 5%) in one of 11 Å. The search for forms had one round unless the method says two, and it can miss a lower one, above all in a glass. After one round, a harder search put some charge over 0.1 eV lower in r²SCAN in 18 of 70 random defects, by 0.55 eV on average (19% of those formation energies) and up to 1.3. After two, a third round did so in 8 of 50 others, by 0.47 eV on average (23% of those formation energies) and up to 1.0. A state with fewer than two unpaired electrons had our DFT code's light search for lower electronic states, and its standard one lowered none of 180 such states. In 139 defects, VASP's r²SCAN levels on the same structures differed by 0.02 eV on average (0.8% of the first layer's HSE06 gap). In 73 cases drawn at random, a wider search from another seed found a passivated form over 0.1 eV lower in r²SCAN for 21, by up to 3.44 eV (74% of its binding energy). In 69 cases, VASP's r²SCAN binding energy on the same structures differed by 0.03 eV on average (0.5%).", "notes": ["The passivated site is the clean stack's own, which was built round this H.", "In each charge the search preferred forms in which the passivant stays as a cap on that atom. One with other bonds can be lower.", "The lone interstitial: In HSE06's charge +1 it brings the new bonds Si50–H291 and Si51–H291. In HSE06's charge −1 it brings the new bond Si68–H291.", "Bare: In charge +1 the atoms ended in different forms in HSE06 and r²SCAN, so part of their difference is one of structure.", "Bare: At a level outside the gap of Si, one of the two charges would in time give its carrier to those bands. It stays at the defect here, since this thin cell's gap is wider or its own atoms hold it.", "With the passivant: Other charges were tried only in r²SCAN, which gave none that HSE06 took up. This cell can't show a shallow level."], "conventions": "Edges, levels and orbitals count from each functional's own valence edge of Si, where that layer comes nearest to the bare defect, though a lone interstitial inside that layer counts from the edge at its own place. A built-in field makes that edge vary with depth, which moves any energy that changes the charge. A binding energy is what it takes to remove the passivant, and a reaction energy is negative where passivation gives energy off. An energy at an edge or at mid-gap has the Fermi level there in Si, and each defect in its lowest held charge. Atoms keep their numbers in the clean stack, added ones follow those, and z runs across the layers. Each near atom is at its periodic image nearest the defect, so a bond may cross the cell's edge. An IAO charge is an atom's charge in our DFT code's intrinsic atomic orbitals.", "band_edges_eV": {"HSE06": {"Si": {"valence": 0.0, "conduction": 1.13}, "amorphous SiO₂": {"valence": -3.54, "conduction": 3.93}, "amorphous HfO₂": {"valence": -2.85, "conduction": 2.7}}, "HISS": {"Si": {"valence": 0.0, "conduction": 1.41}, "amorphous SiO₂": {"valence": -4.04, "conduction": 4.5}, "amorphous HfO₂": {"valence": -3.24, "conduction": 3.12}}, "TASK": {"Si": {"valence": 0.0, "conduction": 1.0}, "amorphous SiO₂": {"valence": -3.37, "conduction": 5.13}, "amorphous HfO₂": {"valence": -2.6, "conduction": 2.72}}, "r²SCAN": {"Si": {"valence": 0.0, "conduction": 0.76}, "amorphous SiO₂": {"valence": -2.96, "conduction": 3.4}, "amorphous HfO₂": {"valence": -2.37, "conduction": 2.07}}, "G₀W₀ from HSE06, in the bulk crystal, on HSE06's scale, with no like correction to the defect's levels": {"known_error": "G₀W₀'s edges aren't shown to be better than the hybrids'. It has no vertex terms or vibrations, its gap of Si is 1.41 eV, or 26% over the 1.12 measured at room temperature, and a start from r²SCAN made seven crystals' gaps 6 to 15% narrower.", "Si": {"valence": -0.55, "conduction": 0.86}}}, "binding_energy_eV": {"against a free H atom": {"with both in charge 0": {"HSE06": 3.0, "HISS": 3.08, "r²SCAN": 3.01}, "at the valence edge": {"HSE06": 2.68, "HISS": 2.66, "r²SCAN": 2.93}, "at mid-gap": {"HSE06": 3.0, "HISS": 3.08, "r²SCAN": 3.01}, "at the conduction edge": {"HSE06": 3.0, "HISS": 3.08, "r²SCAN": 3.01}}, "against interstitial H, as found at one place 6.5 Å into the Si": {"at the valence edge, where HSE06 gives that the charge +1": {"HSE06": 1.27, "r²SCAN": 1.64}, "at mid-gap, where HSE06 gives that the charge +1": {"HSE06": 2.15, "r²SCAN": 2.1}, "at the conduction edge, where HSE06 gives that the charge −1": {"HSE06": 2.03, "r²SCAN": 2.09}}}, "reaction_energy_at_mid-gap_eV": {"exchanging atoms with H₂ molecules": {"HSE06": -0.73, "HISS": -0.81, "r²SCAN": -0.68}}, "effect on the gap of Si": {"bare, it has a deep level in the gap; with the passivant, it is neutral across the gap": ["HSE06", "HISS", "r²SCAN"]}, "lowest_held_charges_as_the_Fermi_level_rises_through_that_gap": {"bare": {"HSE06": ["+1", "0"], "HISS": ["+1", "0"], "TASK": ["+1", "0"], "r²SCAN": ["+1", "0"]}, "passivated": {"HSE06": ["0"], "HISS": ["0"], "r²SCAN": ["0"]}}, "charge_transition_levels_eV": {"bare": {"+1/0": {"HSE06": 0.32, "HISS": 0.42, "TASK": 0.13, "r²SCAN": 0.08}, "0/−1": {"HSE06": 1.26, "HISS": 1.59, "TASK": 1.19, "r²SCAN": 1.0}}, "passivated": "No deep level was found."}, "agreement_of_the_functionals": {"spread_of_the_binding_energy_at_mid-gap": "0.08 eV, or 3% of HSE06's binding energy", "all_give_the_reaction_with_the_elements_one_sign": true, "all_give_one_effect_on_the_gap": true}, "bare_at_mid-gap_in_HSE06": [{"charge": "0", "net_spin_moment_mu_B": 1, "atoms": [{"atom": "Si94", "bonds_angstrom": {"Si89": 2.298, "Si79": 2.303, "Si87": 2.322}, "bond_angles_degrees": [107.8, 115.3, 117.8], "iao_charge": -0.09, "iao_charge_in_the_clean_stack": 0.02}], "largest_move_of_a_host_atom_angstrom": {"within 5 Å": 0.18, "beyond": 0.12}, "hirshfeld_spins": {"Si94": 0.52}, "hyperfine_couplings_MHz": [{"atom": "Si94", "isotope": "Si-29", "isotropic": -245.7, "principal_values": [-386.2, -176.5, -174.5]}, {"atom": "Si67", "isotope": "Si-29", "isotropic": -46.0, "principal_values": [-54.0, -42.8, -41.2]}, {"atom": "O152", "isotope": "O-17", "isotropic": -39.9, "principal_values": [-48.1, -35.9, -35.8]}, {"atom": "Si79", "isotope": "Si-29", "isotropic": 18.7, "principal_values": [17.6, 18.1, 20.4]}], "localised_orbitals": [{"eV": 0.14, "spin": "up", "filling": 1.0, "share_on_the_near_atoms": 0.72, "largest_shares": {"Si94": 0.36, "Si87": 0.06}}, {"eV": 1.51, "spin": "down", "filling": 0.0, "share_on_the_near_atoms": 0.62, "largest_shares": {"Si94": 0.29, "Si87": 0.05}}], "included_correction_for_periodic_images_eV": 0.0}], "passivated_in_HSE06": [{"charge": "0", "net_spin_moment_mu_B": 0, "atoms": [{"atom": "Si94", "bonds_angstrom": {"H106": 1.464, "Si87": 2.319, "Si89": 2.321, "Si79": 2.325}, "bond_angles_degrees": [98.1, 105.0, 108.8, 109.8, 116.3, 118.3], "iao_charge": 0.02, "iao_charge_in_the_clean_stack": 0.02}, {"atom": "H106", "bonds_angstrom": {"Si94": 1.464}, "iao_charge": -0.07, "iao_charge_in_the_clean_stack": -0.07}], "distances_across_the_defect_angstrom": {"Si94–H106": 1.46}, "largest_move_of_a_host_atom_angstrom": {"within 5 Å": 0.0, "beyond": 0.01}, "included_correction_for_periodic_images_eV": 0.0, "near_atoms_angstrom": {"H106": [0.36, 0.12, 0.63], "Si94": [-0.36, -0.12, -0.63], "Si87": [-1.67, 1.79, -0.63], "Si89": [-1.42, -2.18, -0.49], "O152": [1.34, -1.31, 1.89], "Si79": [1.16, -0.34, -2.38], "O105": [2.73, 0.92, 1.17], "O101": [-1.66, -2.4, 1.14], "Si277": [2.11, 0.03, 2.4], "O99": [-2.22, 2.23, 0.9], "O103": [0.12, 3.4, 0.97], "O252": [1.03, 0.86, 3.3], "Si91": [-0.14, 3.54, -0.7], "Si82": [2.59, 1.5, -2.25], "Si264": [1.76, -2.87, 1.71], "Si93": [3.71, 1.34, -0.12], "Si76": [-3.14, 1.61, -2.37], "Si67": [-0.25, -0.35, -4.25], "Si78": [-3.0, -2.26, -2.26]}}], "hydrogen's_vibrations_in_r²SCAN": {"charge": "0", "stretches_with_only_that_bond's_atoms_moving_per_cm": [{"bond": "Si94–H106", "length_angstrom": 1.465, "with_H": {"harmonic": 2350, "anharmonic_fundamental": 2294}, "with_D": {"harmonic": 1691, "anharmonic_fundamental": 1662}}], "harmonic_modes_of_its_H_with_all_other_atoms_held_per_cm": [490, 634, 2322], "their_zero_point_energy_eV": {"H": 0.214, "D": 0.151}}, "charges_tried_and_not_held_with_the_passivant": {"r²SCAN": {"+2": "a hole lay in the stack's own filled states, wholly or in part", "+1": "a hole lay in the stack's own filled states, wholly or in part"}}, "run_times": ["r²SCAN relaxation in our DFT code, 40 runs (289 to 291 atoms): 135 to 917 s each on 16 vCPUs (AMD EPYC, AMD EPYC 9755, Intel Xeon, Intel Xeon Platinum 8259CL).", "search of the defect's forms with the learned potential PET-MAD, 4 runs (289 to 291 atoms): 220 to 459 s each on 16 vCPUs (AMD EPYC, Intel Xeon).", "r²SCAN single point with a search for lower states in our DFT code, 7 runs (289 to 291 atoms): 184 to 389 s each on 32 vCPUs (AMD EPYC, Intel Xeon).", "r²SCAN rough single points on the proposed forms in our DFT code, 10 runs (289 to 291 atoms): 93 to 569 s each on 16 vCPUs (AMD EPYC, Intel Xeon, Intel Xeon 6975P-C).", "HSE06 relaxation in our DFT code (290 atoms): 464 s on 32 vCPUs (AMD EPYC).", "HSE06 single point with a search for lower states in our DFT code, 3 runs (289 to 290 atoms): 65 to 86 s each on one H200.", "HSE06 relaxation in our DFT code, 4 runs (289 atoms): 24 to 45 s each on one H200.", "HSE06 single point with a search for lower states in our DFT code, 5 runs (289 to 291 atoms): 70 to 87 s each on one H100.", "HISS single point with a search for lower states in our DFT code, 4 runs (289 to 290 atoms): 83 to 105 s each on one H200.", "TASK single point with a search for lower states in our DFT code, 4 runs (289 to 290 atoms): 185 to 243 s each on 32 vCPUs (AMD EPYC).", "r²SCAN relaxation in our DFT code, 6 runs (290 atoms): 12 to 28 s each on one H100.", "relaxations with a learned potential, and not DFT, 7 runs (290 to 291 atoms): 6 to 15 s each on one shared H100.", "r²SCAN single point with a search for lower states in our DFT code (290 atoms): 20 s on one H100.", "HSE06 relaxation in our DFT code, 6 runs (290 to 291 atoms): 22 to 52 s each on one H100.", "HISS single point with a search for lower states in our DFT code (290 atoms): 93 s on one H100.", "r²SCAN displacements of hydrogen in our DFT code (290 atoms): 1,191 s on 16 vCPUs (AMD EPYC 9755)."]}